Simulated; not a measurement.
{"step": "Si–Si + H₂ → Si–H + H–Si", "site": "a vacancy of O", "place": "5.5 Å into the amorphous SiO₂ from interface 1, amorphous InGaZnO₄ under amorphous SiO₂", "stack": "amorphous SiO₂ on amorphous InGaZnO₄", "series": ["the reactions of one O vacancy (at O238, a vacancy of O) in a stack of amorphous SiO₂ on amorphous InGaZnO₄, by the reagent", "the step Si–Si + H₂ → Si–H + H–Si, at the O vacancy of amorphous SiO₂ in a stack of amorphous SiO₂ on amorphous InGaZnO₄, by its depth at interface 1, amorphous InGaZnO₄ under amorphous SiO₂"], "model": "The clean cell has 245 atoms and is 11.0 × 11.0 Å in the plane. It repeats 14 Å of amorphous InGaZnO₄ and 12 Å of amorphous SiO₂, with no vacuum. The periodic stack has 14 Å of amorphous InGaZnO₄ and 12 Å of amorphous SiO₂, with two abrupt interfaces and no hydrogen. Both glasses were melted and quenched together, with walls to keep their cations from mixing, on the learned potential NEP89, and then annealed on the learned potential PET-MAD, while a restraint kept the layers from polarising along the normal. This one was chosen from 8 that r²SCAN relaxed, by their energies, gaps, built-in fields and odd coordinations. r²SCAN aged it by keeping whichever of 644 local disturbances lowered it, and relaxed its atoms and its period at a fixed area. The disorder of so small a cell leaves a built-in field of about 0.6 V/nm in the amorphous SiO₂, in r²SCAN. It is one model of many possible local structures.", "method": "Plane-wave PAW DFT in our DFT code, with waves that fade out about a cutoff of 510 eV and end at 561, the one k-point (¼, ¼, ¼) and 0.01 eV of Gaussian smearing. A model of springs sketched routes for this step, with its possible partners and the sides from which they meet. A learned potential followed those, and proposed 3 routes. The meta-GGA r²SCAN took a single point at each one's top, and relaxed the ends of each, with all atoms free in a fixed lattice. It ran a climbing-image nudged elastic band of five inner images on 2 of them, and the one with about the lowest top is given, with a preference for the named bonds and for low ends. The screened hybrid HSE06 then relaxed that route's ends and band again. The values in the double range-separated hybrid HISS are single points on HSE06's structures. The values in r²SCAN+rVV10 and the GGA RPBE are single points on r²SCAN's structures. The periodic images of each stage's fitted dipole are removed by this study's own model of layered dielectrics. Every functional's start, top and end were solved with a search for lower electronic states. This is one step at one site of one model, and another mechanism can be lower. The energies have no vibrations, tunnelling or temperature.", "known_errors": "Against 10 measured activation energies of H₂'s reaction with dangling bonds and of the H's loss, with zero-point terms, HSE06 was 0.35 eV off on average (16% of their size). That missed our marks, but beat predicting no change between like cases. The others' mean misses were: HISS 0.36 eV (17%), r²SCAN 0.39 eV (18%). At the Si and Ge of a channel, its barriers counted from H₂ in the gas were on average 0.33 eV too low (21%), and its energies to free an H atom 0.48 eV too high (18%). Some of the measured barriers count from H₂ dissolved in the oxide, which could move that first error by 0.1 eV (6%) either way. Those are all in Si, SiGe, SiC or SiO₂, and no other material's, passivant's or step's energy was checked. In 162 cases drawn at random, a wider search from another seed found a top over 0.1 eV lower in r²SCAN for 11, by up to 1.05 eV (65% of its barrier). In 124 cases, VASP's r²SCAN barrier on the same structures differed by 0.01 eV on average (0.9%). A site alone was relaxed once from the clean stack's structure, with no search for lower forms. ", "notes": ["In HSE06 and r²SCAN an atom over 5 Å away moves by over 0.4 Å between the ends, so the energies may include a change in the stack itself."], "conventions": "The reaction energy is the end's less the start's. Each is this route's own local minimum, with the reactants or the products side by side, and their lowest form can lie well under it. Atoms keep their numbers in the clean stack, but for added ones and the site's own H, which follow those, and z runs across the layers. Each near atom is given in one periodic image, so a bond may cross the cell's edge. An IAO charge is an atom's charge in our DFT code's intrinsic atomic orbitals.", "bonds_in_HSE06": {"broken": ["Si142–Si171", "H246–H247"], "formed": ["Si142–H246", "Si171–H247"]}, "reaction_energy_eV": {"HSE06": -0.3, "HISS": -0.49, "r²SCAN": -0.4, "r²SCAN+rVV10": -0.44, "RPBE": 0.21}, "eV over the neutral site alone and H₂ in the gas": {"start": {"HSE06": 0.01, "HISS": -0.01, "r²SCAN": -0.05, "r²SCAN+rVV10": -0.14, "RPBE": 0.14}, "end": {"HSE06": -0.29, "HISS": -0.51, "r²SCAN": -0.45, "r²SCAN+rVV10": -0.58, "RPBE": 0.35}}, "agreement_of_the_functionals": {"spread_of_the_barrier": "0.21 eV, or 9% of HSE06's barrier", "all_give_the_reaction_energy_one_sign": false}, "paths": {"HSE06": {"distance_along_it_angstrom": [0.0, 0.76, 2.2, 3.18, 4.36, 5.86, 7.29], "uncorrected_energy_eV": [0.0, 0.04, 0.27, 0.54, 0.01, -0.3], "lengths_angstrom": {"Si142–Si171": [2.46, 2.76, 3.34, 3.43], "Si142–H246": [3.52, 3.19, 2.69, 2.41, 1.69, 1.46, 1.45], "Si171–H247": [3.18, 2.94, 2.67, 1.92, 1.45, 1.46], "H246–H247": [0.75, 0.74, 0.74, 0.75, 1.09, 1.89, 2.04]}}, "r²SCAN": {"distance_along_it_angstrom": [0.0, 1.04, 1.86, 3.19, 4.39, 5.84, 7.4], "uncorrected_energy_eV": [0.0, 0.08, 0.21, 0.54, -0.04, -0.4], "lengths_angstrom": {"Si142–Si171": [2.46, 2.77, 3.36, 3.45], "Si142–H246": [3.49, 3.1, 2.85, 1.7, 1.46, 1.45], "Si171–H247": [3.16, 2.88, 2.72, 2.57, 1.95, 1.45, 1.46], "H246–H247": [0.74, 0.74, 0.74, 0.74, 1.1, 1.89, 2.07]}}}, "hydrogen's_vibrations_in_r²SCAN": {"moving_atoms_with_all_others_held": ["H246", "H247"], "harmonic_modes_per_cm": {"start": [165, 196, 235, 279, 372, 4386], "top": ["1280i", 693, 1033, 1123, 1616, 2032], "end": [765, 838, 884, 1040, 2297, 2338], "H₂ in the gas": [4437]}, "zero_point_energy_to_add_eV": {"barrier": {"H": 0.053, "D": 0.038}, "top_over_H₂_in_the_gas": {"H": 0.13, "D": 0.09}, "reverse_barrier": {"H": -0.103, "D": -0.073}, "reaction_energy": {"H": 0.157, "D": 0.111}}}, "rates": {"about": "Estimates as (kT/h) exp(−barrier/kT), with any zero-point term above, and with no entropy or tunnelling. They are for atoms that already lie as at that end, so the supply of a reactant isn't in them. A barrier under 0.15 eV has none, nor has a path with no top between its ends, or an end that is held or that lies over a dip. The isotope ratio is from the harmonic partition functions of the modes above. An error of 0.1 eV is a factor of 18 at 125 °C, and of 6 at 400 °C.", "forward at 125 °C": {"rate_over_that_with_D_for_every_moving_H": 1.6}, "forward at 400 °C": {"spread_in_decades": 1.5, "rate_over_that_with_D_for_every_moving_H": 1.8}, "reverse at 125 °C": {"spread_in_decades": 9.1}, "reverse at 400 °C": {"rate_over_that_with_D_for_every_moving_H": 1.9}}, "electrons_in_HSE06": {"start": {"iao_charges": {"H246": 0.0, "H247": 0.0, "Si142": 1.36, "Si171": 1.44}, "localised orbitals over the valence edge of amorphous InGaZnO₄": [{"eV": 0.16, "spin": "both", "filling": 1.0, "largest_shares": {"O127": 0.23, "O202": 0.15, "Si142": 0.12, "O190": 0.1}}]}, "top": {"iao_charges": {"H246": -0.17, "H247": 0.06, "Si142": 1.5, "Si171": 1.42}, "localised orbitals over the valence edge of amorphous InGaZnO₄": [{"eV": 1.71, "spin": "both", "filling": 1.0, "largest_shares": {"H246": 0.3, "Si171": 0.17, "H247": 0.16, "Si142": 0.07}}]}, "end": {"iao_charges": {"H246": -0.15, "H247": -0.21, "Si142": 1.54, "Si171": 1.61}}}, "ends_in_HSE06": {"start": [{"atom": "H246", "bonds_angstrom": {"H247": 0.745}}, {"atom": "H247", "bonds_angstrom": {"H246": 0.745}}, {"atom": "Si142", "bonds_angstrom": {"O84": 1.618, "O110": 1.632, "O139": 1.647, "Si171": 2.427}, "bond_angles_degrees": [98.5, 102.1, 105.7, 107.9, 118.6, 121.6]}, {"atom": "Si171", "bonds_angstrom": {"O190": 1.609, "O182": 1.625, "O86": 1.645, "Si142": 2.427}, "bond_angles_degrees": [104.5, 105.7, 106.1, 107.3, 112.0, 120.5]}], "end": [{"atom": "H246", "bonds_angstrom": {"Si142": 1.453}}, {"atom": "H247", "bonds_angstrom": {"Si171": 1.459}}, {"atom": "Si142", "bonds_angstrom": {"H246": 1.453, "O139": 1.615, "O110": 1.624, "O84": 1.627}, "bond_angles_degrees": [101.3, 103.7, 106.2, 111.6, 113.3, 120.4]}, {"atom": "Si171", "bonds_angstrom": {"H247": 1.459, "O190": 1.6, "O182": 1.601, "O86": 1.641}, "bond_angles_degrees": [103.1, 104.2, 110.1, 110.2, 113.7, 114.9]}]}, "near_atoms_in_HSE06_angstrom": {"start": {"H247": [1.51, 1.2, -1.51], "H246": [1.6, 1.51, -0.84], "Si142": [-1.19, 0.35, 0.97], "Si171": [-1.03, -0.7, -1.21], "O86": [0.36, -1.45, -1.67], "O110": [-0.83, -0.54, 2.29], "O139": [-0.57, 1.85, 1.26], "O84": [-2.78, 0.63, 0.98], "O190": [-1.46, 0.46], "O182": [-1.83, -1.29], "O101": [-1.47, 2.87, -1.55], "O236": [3.23, 0.75, 1.21], "Si163": [0.22, -0.98, 3.43], "Si162": [-2.3, 1.8, -2.44], "Si148": [0.55, -3.01, -2.06], "O206": [0.48, -3.82, -0.66], "Si145": [-0.89, 2.88, 2.47], "Si173": [-4.15, 1.17, 1.61], "O107": [0.46, 2.01, -3.95], "Si146": [4.44, 0.16, 0.28], "O183": [-1.61, -4.5, 0.91], "O120": [-1.54, 2.04, 3.72], "O200": [0.8, 4.09], "O127": [-0.71, -0.77, -4.65], "Si167": [-3.43, -2.26, -2.26], "O109": [-0.57, -3.49, -3.11], "O197": [4.71, 1.08, -1.02], "O126": [-4.04, 1.32, 3.21], "O244": [3.18, 0.67, -3.95], "Si149": [1.14, 3.42, -3.84], "O131": [-3.71, -1.25, -3.45]}, "top, those over 0.1 Å from the start": {"H247": [0.0, 0.0, 0.0], "H246": [0.61, 0.51, 0.75], "Si142": [-1.04, 0.48, 1.07], "Si171": [-1.08, -0.8, -1.37], "O86": [0.32, -1.53, -1.88], "O110": [-0.82, -0.43, 2.4], "O139": [-0.92, 2.09, 1.32], "O84": [-2.67, 0.41, 0.84], "O190": [-1.55, 0.38, -2.36], "O182": [-2.23, -1.94, -1.39], "O101": [-1.45, 2.77, -1.55], "Si148": [0.55, -3.11], "O206": [0.58, -3.86, -0.76], "Si145": [-0.93, 3.07, 2.58], "Si173": [-3.96, 1.1, 1.51], "O183": [-1.51, -4.37, 0.87], "O120": [-1.48, 2.23, 3.88], "Si167": [-3.5, -2.38], "O109": [-0.59, -3.65, -3.16], "O126": [-3.82, 1.28, 3.11], "O131": [-3.82, -1.37, -3.49]}, "end, those over 0.1 Å from the start": {"H247": [-0.77, -1.13, -0.16], "H246": [0.0, 0.73, 0.16], "Si142": [-1.03, 0.83, 1.18], "Si171": [-1.05, -1.18, -1.59], "O86": [0.32, -1.77, -2.26], "O110": [-0.68, -0.09, 2.47], "O139": [-1.09, 2.41, 1.52], "O84": [-2.58, 0.52, 0.82], "O190": [-1.53, 0.21, -2.23], "O182": [-2.23, -2.26, -1.7], "O101": [-1.39, 2.61, -1.49], "O236": [3.35, 0.74, 1.23], "Si163": [0.34, -0.87, 3.45], "Si162": [-2.27, 1.62], "Si148": [0.6, -3.35, -2.35], "O206": [0.67, -3.93, -0.84], "Si145": [-0.97, 3.34, 2.8], "Si173": [1.15, 1.52], "O107": [0.47, 1.87, -3.95], "Si146": [4.58, 0.22, 0.28], "O183": [-1.48, -4.29, 0.8], "O120": [-1.47, 2.44, 4.08], "O200": [0.71, 4.0, -2.44], "O127": [-0.91, -0.84, -4.72], "Si167": [-3.59, -2.47], "O109": [-0.56, -4.04, -3.21], "O197": [4.76, 1.26, -0.94], "O126": [-3.7, 1.34, 3.11], "Si149": [1.09, 3.31, -3.85], "O131": [-3.99, -1.59, -3.59]}}, "other_routes_in_r²SCAN": ["Its top lies 1.19 eV under the given one's, and in it Si142–Si171 doesn't change as named."], "run_times": ["r²SCAN relaxation in our DFT code (245 atoms): 102 s on 16 vCPUs (AMD EPYC).", "r²SCAN single point with a search for lower states in our DFT code, 5 runs (244 to 246 atoms): 126 to 242 s each on 16 vCPUs (AMD EPYC).", "sketches of the reaction's routes from a model of springs: 4 s on 2 vCPUs (AMD EPYC).", "searches for saddles and their ends with a learned potential, and not DFT (246 atoms): 81 s on one shared H100.", "r²SCAN single point in our DFT code, 3 runs (246 atoms): 57 to 137 s each on 16 vCPUs (AMD EPYC, Intel Xeon).", "r²SCAN relaxation of a reaction's end in our DFT code, 7 runs (244 to 246 atoms): 75 to 463 s each on 16 vCPUs (AMD EPYC).", "r²SCAN elastic band in our DFT code, 2 runs (246 atoms): 1,699 to 3,935 s each on 16 vCPUs (AMD EPYC).", "HSE06 relaxation in our DFT code (245 atoms): 22 s on one H200.", "HSE06 single point with a search for lower states in our DFT code, 4 runs (244 to 246 atoms): 35 to 45 s each on one H200.", "HSE06 relaxation of a reaction's end in our DFT code, 3 runs (244 to 246 atoms): 16 to 26 s each on one H200.", "HSE06 elastic band in our DFT code (246 atoms): 128 s on one H200.", "HSE06 single point with a search for lower states in our DFT code (246 atoms): 37 s on one H100.", "HISS single point with a search for lower states in our DFT code, 4 runs (244 to 246 atoms): 61 to 66 s each on one H200.", "HISS single point with a search for lower states in our DFT code (246 atoms): 56 s on one H100.", "RPBE single point with a search for lower states in our DFT code, 5 runs (244 to 246 atoms): 87 to 211 s each on 16 vCPUs (AMD EPYC, Intel Xeon).", "r²SCAN+rVV10 single point with a search for lower states in our DFT code, 5 runs (244 to 246 atoms): 108 to 183 s each on 16 vCPUs (AMD EPYC, Intel Xeon).", "r²SCAN displacements of hydrogen in our DFT code, 3 runs (246 atoms): 315 to 462 s each on 16 vCPUs (AMD EPYC)."]}